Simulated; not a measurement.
{"formula": "ScPtAuIn", "space_group": "F-43m", "property": "Mössbauer parameters", "of": {"nucleus": "197Au"}, "method": {"name": "r²SCAN", "program": "dft", "known_error": "In our tests on ten salts, and no alloy, its splittings missed the measured ones by 0.4 mm/s on average, and by as much where they were small."}, "notes": ["The parameters are for atoms at rest. They are calculated with harder PAW data than usual. Velocities are for the γ ray of 77.3 keV.", "The line was fitted to shifts from −1.47 to +2.45 mm/s, so one outside that range may be further off.", "The values leave out spin–orbit coupling."], "values": {"sites": {"Au": {"isomer_shift_mm_per_s": null, "quadrupole_splitting_mm_per_s": 0}}}, "structure": {"cell": {"a": 6.642}, "sites": [["Sc", "4a", 0, 0, 0], ["Pt", "4c", 0.25, 0.25, 0.25], ["Au", "4d", 0.75, 0.75, 0.75], ["In", "4b", 0.5, 0.5, 0.5]], "relaxed_in": "r²SCAN", "starting_structure": "a calculated one from the Open Quantum Materials Database"}, "ground_state": {"method": "r²SCAN", "program": "dft", "energy_above_hull_meV_per_atom": 55, "magnetic_order": "none"}, "notes_on_the_results": {"notes": ["At Au the isomer shift comes out as +3.79 mm/s.", "By Löwdin's projections, Au's d orbitals hold 9.63 electrons. These counts move charge from anions to cations, so they compare only between sites with like neighbours, and to about 0.03 electron.", "The isomer shift is against a source in Pt, from the density at the nucleus by a straight line that is fitted to the measured shifts of 12 sites. It misses those by nearly a fifth of their range, so the shift isn't given as a value."]}, "run_times": {"this_property": ["r²SCAN single point with electric field gradients, 2 runs (4 atoms, 800 eV cutoff): 33 s (5,488 k-points) and 69 s (24×24×24 k-mesh) on 4 vCPUs (AMD EPYC).", "r²SCAN single point (4 atoms, 14×14×14 k-mesh): 16 s on 4 vCPUs (AMD EPYC).", "Together these used 7.9 vCPU-minutes."]}}